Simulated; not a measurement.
{"fragment": "Mo(PhEt)", "formula": "MoC8H10", "abbreviations": {"PhEt": "ethylbenzene, C8H10"}, "face": "Mo(111)", "about": "Part of a network of reactions for the thermal atomic layer deposition of Mo on itself. The slab was cut from the crystal at rev-vdW-DF2's lattice (a = 3.149 Å), and is 9.7 Å thick, with its lowest 50% of atoms held. In rev-vdW-DF2 its surface energy is 8% above that of the lowest face that was tried, (110). In rev-vdW-DF2's tests of this slab with Cl, CO and an adatom, a finer k-mesh than the energies' moved an energy of adsorption by up to 0.03 eV (1.5%), a wider cell (where the site was the same) by 0.010 eV (0.6%), and more held layers by 0.06 eV (3.7%), where the percentages are of those energies' mean size.", "method": "Plane-wave PAW DFT. rev-vdW-DF2 made the structures and vibrations, from starts that learned potentials proposed, and r²SCAN+rVV10, optB88-vdW and RPBE are single points on those structures. optB88-vdW is close kin to rev-vdW-DF2, so their agreement shows little, and RPBE has no dispersion, so it binds large fragments too weakly. A star marks what is adsorbed. Each fragment is alone in its cell on a clean face, where a film that grows is crowded and rough. Energies are electronic, with no zero-point energy unless they say so. The slab is Mo84, with its lowest 42 atoms held, in a cell of 1.20 nm² by 27.5 Å, with a dipole correction. Its k-mesh is 2×2 shifted for structures and 3×3 shifted for energies, which are extrapolated from a Gaussian smearing of 0.2 eV. Each energy had a search for lower electronic states. rev-vdW-DF2's also tested for a magnet, and the other methods have spin only where it found one. Free molecules and solids were relaxed in rev-vdW-DF2 too, in cells and meshes of their own, and each method has one cutoff for them and the slab. Atoms count as bonded within 1.22 times the sum of their covalent radii plus 0.1 Å, and hollows of different stacking aren't told apart. Wavenumbers are with the slab held still, so by the reduced mass the stretch of a bond to one of its atoms is too low, by up to about half where that atom is much the lighter.", "search": "The learned potential PET-MAD relaxed 112 starts, which were made by docking it at random sites. It then tried 96 changes to the lowest. Another learned potential relaxed 144 more starts. DFT relaxed 5 of the proposed structures.", "known_errors": ["Against 9 binding energies of H, O and small molecules on Ru, Rh and Ir, derived from measurements, the mean absolute error was 0.33 eV (29% of the mean size) in rev-vdW-DF2, 0.49 (43%) in r²SCAN+rVV10, 0.33 (29%) in optB88-vdW and 0.29 (25%) in RPBE. In rev-vdW-DF2, all of them were too strong. RPBE's error is mostly that of NH₃ and two alkanes, which it binds too weakly or not at all. In rev-vdW-DF2, 7 differences between them of over 0.2 eV (0.61 on average) were 25% off, and 100% had the right sign. So rev-vdW-DF2 missed our pass mark (0.2 eV and 25%, with differences under 50% off and 85% right in sign). Trends between faces are barely tested. No measured case had a halogen, a precursor or a large ligand, or was on Mo or a compound.", "In all 26 whole reactions that were checked against tabulated enthalpies (of metal halides, carbonyls and RuO₄), all four methods put the way from the gaseous precursor to the film too far uphill, by a mean 1.6 to 1.9 eV a molecule (47% to 57% of the mean size). Their spread doesn't show this error, and how it's shared among the steps is unknown.", "A random 75 early fragments were searched again, about three times as hard and from another seed. In rev-vdW-DF2 that found a state over 0.1 eV lower (3% of a mean formation energy) in 6 of them, by at most 0.8 eV. The larger ones among them had had about 50 to 65 starts on PET-MAD, where later ones have 112."], "first_starts_that_became_something_else_on_PET-MAD": {"Mo(cyclo[C(CH2CH3)CHCCHCHCH])* + H*": 2, "Mo(cyclo[C(CH2CH3)CCHCHCHCH])* + H*": 1, "MoH(cyclo[C(CH2CH3)CHCCHCHCH])*": 1, "MoH(cyclo[C(CH2CH3)CHCHCCHCH])*": 1}, "formation_energy_eV": {"reaction": "Mo(solid) + 8 CH4(g) → Mo(PhEt)* + 11 H2(g)", "rev-vdW-DF2": 5.14, "r²SCAN+rVV10": 5.88, "optB88-vdW": 5.15, "RPBE": 7.48, "range": "2.34 eV, 40% of their mean size (0.74 eV without RPBE)", "signs": "agree"}, "in_rev-vdW-DF2": {"bonded": "Mo to 7 Mo", "bonds_to_the_slab_Å": {"Mo1–Mo(s)": [2.6, 2.77, 2.78, 2.78, 3.1, 3.12, 3.12]}, "own_bonds_Å": {"C2–C6": 1.53, "Mo1–C9": 2.34, "C6–C9": 1.5, "Mo1–C10": 2.33, "C9–C10": 1.43, "Mo1–C12": 2.34, "C10–C12": 1.42, "Mo1–C14": 2.35, "C12–C14": 1.42, "Mo1–C16": 2.34, "C14–C16": 1.42, "Mo1–C18": 2.34, "C9–C18": 1.43, "C16–C18": 1.42}, "bader_charge_e": -0.1, "bader_charges_e": {"Mo1": 0.38, "C2": 0.04, "C6": 0.01, "C9": -0.12, "C10": -0.12, "C12": -0.14, "C14": -0.1, "C16": -0.14, "C18": -0.12}, "work_function_eV": {"clean": 4.27, "with_it": 3.56}, "d_band_centre_of_the_bonded_atoms_when_clean_eV": -0.17, "largest_move_of_a_slab_atom_Å": 0.11, "wavenumbers_cm-1": "37 46 51 66 83 135 145 157 208 245 308 315 357 361 401 455 540 598 625 743 769 783 807 832 852 887 948 968 982 993 1038 1058 1115 1119 1181 1241 1292 1303 1354 1376 1385 1414 1422 1443 1448 1453 1478 2810 2869 2947 3015 3017 3048 3054 3083 3087 3103", "poses_and_their_eV_above_it_on_the_structures_mesh": [["Mo to 7 Mo", 0.0], ["Mo to 7 Mo", 0.02], ["Mo to 7 Mo; C to 1 Mo (×2); C to 2 Mo (×3); H to 1 Mo", 0.12], ["Mo to 7 Mo; C to 1 Mo (×3); H to 1 Mo; C to 2 Mo (×2)", 0.43]], "structure_Å": "Mo1 0.00 0.00 1.06; C2 -1.22 3.32 4.34; H3 -1.62 4.35 4.30; H4 -0.25 3.35 4.86; H5 -1.91 2.70 4.93; C6 -1.06 2.76 2.92; H7 -0.38 3.44 2.35; H8 -2.05 2.79 2.41; C9 -0.51 1.36 2.89; C10 0.89 1.13 2.90; H11 1.58 1.98 2.86; C12 1.42 -0.20 2.90; H13 2.50 -0.35 2.94; C14 0.53 -1.31 2.93; H15 0.93 -2.32 2.92; C16 -0.87 -1.10 2.93; H17 -1.55 -1.95 2.98; C18 -1.39 0.23 2.92; H19 -2.47 0.39 2.90; Mo(s) -0.01 0.02 -1.54; Mo(s) 1.67 1.96 -0.69; Mo(s) -2.54 0.51 -0.69; Mo(s) 0.83 -2.42 -0.69; Mo(s) -1.72 -1.94 0.04; Mo(s) -0.86 2.45 0.05; Mo(s) 2.53 -0.47 0.04"}, "run_times": ["a search for a fragment's poses with the learned potential PET-MAD (103 atoms): 1,299 s on 16 vCPUs (Intel Xeon).", "relaxations with a learned potential, and not DFT (103 atoms): 29 s on one shared H100.", "rev-vdW-DF2 relaxation of a slab, 6 runs (84 to 103 atoms): 71 to 480 s each on 16 vCPUs (AMD EPYC, Intel Xeon).", "rev-vdW-DF2 single point on a slab, with a search for lower electronic states, 3 runs (84 to 103 atoms): 73 to 750 s each on 16 vCPUs (AMD EPYC, Intel Xeon).", "r²SCAN+rVV10 single point on a slab, with a search for lower electronic states, 2 runs (84 to 103 atoms): 220 to 394 s each on 16 vCPUs (AMD EPYC, Intel Xeon).", "optB88-vdW single point on a slab, with a search for lower electronic states, 2 runs (84 to 103 atoms): 70 to 228 s each on 16 vCPUs (AMD EPYC).", "RPBE single point on a slab, with a search for lower electronic states, 2 runs (84 to 103 atoms): 80 to 114 s each on 16 vCPUs (AMD EPYC, Intel Xeon).", "rev-vdW-DF2 force constants of an adsorbate by finite differences in the DFT code, 4 runs (103 atoms): 808 to 1,879 s each on 16 vCPUs (AMD EPYC, Intel Xeon)."]}